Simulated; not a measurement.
{"formula": "LaAl2C2", "space_group": "P-3m1", "property": "electric field gradients and quadrupole couplings", "method": {"name": "r²SCAN", "program": "dft", "known_error": "In our tests on 74 crystals, 83 quadrupole couplings of various elements lay typically 10% from the measured ones, and within 25% four times in five, though small ones can be far off."}, "notes": ["The gradients are for atoms at rest. Vzz is the tensor's principal value of largest size. A coupling is the size of eQVzz/h, for the isotope's tabulated quadrupole moment Q (Stone, IAEA, INDC(NDS)-0833, 2021)."], "caution": "Some of these results are doubtful; see the notes after them.", "structure": {"cell": {"a": 3.5, "c": 6.601}, "sites": [["La", "1a", 0, 0, 0], ["Al", "2d", "1/3", "2/3", 0.3714], ["C", "2d", "1/3", "2/3", 0.6953]], "relaxed_in": "r²SCAN", "starting_structure": "a guess, made by putting other elements into a known structure and scaling its cell"}, "values": {"sites": {"La": {"Vzz_1e21_V_per_m2": -20.0, "asymmetry": 0.0, "isotope": "139La", "quadrupole_coupling_size_MHz": 99.6, "highest_NQR_line_MHz": 21.3}, "Al": {"Vzz_1e21_V_per_m2": 0.72, "asymmetry": 0.0, "Vzz_axis": "along c (towards a neighbouring C)", "isotope": "27Al", "quadrupole_coupling_size_MHz": 2.54, "highest_NQR_line_MHz": 0.762}, "C": {"Vzz_1e21_V_per_m2": 0.01}}}, "ground_state": {"method": "r²SCAN", "program": "dft", "energy_above_hull_meV_per_atom": 0, "magnetic_order": "none"}, "notes_on_the_results": {"notes": ["By Löwdin's projections, Al's p orbital along the axis of Vzz holds 0.56 electrons, and the two across it 0.54 each on average. These counts move charge from anions to cations, so they compare only between sites with like neighbours, and to about 0.03 electron. In our tests an imbalance of under 0.2 electron followed the gradient poorly.", "At La and C, a coarser mesh of k-points may change the gradient by up to a quarter, or by 0.04 × 10²¹ V/m² where it is small.", "At C the asymmetry comes out as 0.00. Only Vzz is given as a value, and it shows only that the gradient is near zero, since in a metal so small a one may be mostly the k-mesh's noise."]}, "run_times": {"this_property": ["r²SCAN single point with electric field gradients (5 atoms, 6,561 k-points): 8 s on 16 vCPUs (AMD EPYC).", "r²SCAN single point with electric field gradients (5 atoms, 3,087 k-points): 10 s on 4 vCPUs (AMD EPYC).", "r²SCAN single point (5 atoms, 1,536 k-points): 10 s on 4 vCPUs (AMD EPYC).", "Together these used 3.5 vCPU-minutes."]}}